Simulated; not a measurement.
{"formula": "TiTaN", "space_group": "P3m1", "property": "relaxed structure and formation energy", "method": {"name": "r²SCAN", "program": "dft", "known_error": "On compounds other than oxides and halides in our tests, it missed measured formation enthalpies by 0.06 eV per atom and volumes by 1.6% on average. Its competing phases and elements may have used any of our builds. Put on one zero, their energies agreed within 0.13 meV per atom in nine of ten, but about one magnetic run in fifty ended in another state."}, "notes": ["A learned potential took the relaxation's first steps, and DFT finished it. No distortion of lower symmetry was looked for, except any that an order of spins or orbitals brings, so the crystal may be unstable against one.", "The values with spin–orbit coupling rest on a further run, with no atom moved. All the others leave it out.", "The hull is built from a list of measured and predicted phases of these elements, in the same method. Most of those were relaxed by a learned potential and then loosely by DFT, which in a few left the potential's cell as it was.", "In our tests the cohesive energies of 22 transition metals missed by 0.4 eV per atom on average, and a compound carries its elements' errors in proportion.", "The states at the Fermi level are averaged over about 0.1 eV.", "The formation energy is relative to ω-Ti (lower in r²SCAN than its usual form), bcc Ta and N₂ molecules.", "Our list of phases has no other structure of this formula, so none was compared."], "structure": {"cell": {"a": 3.026, "c": 4.837}, "sites": [["Ti", "1a", 0, 0, 0], ["Ta", "1b", "1/3", "2/3", 0.4926], ["N", "1c", "2/3", "1/3", 0.7601]], "relaxed_in": "r²SCAN", "before_relaxation": {"source": "a calculated one from the Alexandria database", "space_group": "P3m1", "cell": {"a": 3.046, "c": 4.849}, "sites": [["Ti", "1a", 0, 0, 0], ["Ta", "1b", "1/3", "2/3", 0.493], ["N", "1c", "2/3", "1/3", 0.7592]]}}, "values": {"formation_energy_eV_per_atom": -1.266, "energy_above_hull_meV_per_atom": 42, "cohesive_energy_eV_per_atom": 7.08, "band_gap_eV": 0.0, "states_at_fermi_level_per_eV_per_atom": 0.26, "unenhanced_sommerfeld_coefficient_mJ_per_K2_per_mol_of_atoms": 0.6, "density_g_per_cm3": 10.52, "volume_Å3_per_atom": 12.78, "magnetic_order": "none", "formation_energy_with_spin_orbit_eV_per_atom": -1.267, "band_gap_with_spin_orbit_eV": 0.0, "states_at_fermi_level_with_spin_orbit_per_eV_per_atom": 0.24, "dimensions_of_bonding": 3, "is_polar": true, "nearest_neighbours_Å": {"Ti–N": 2.1, "Ta–N": 2.17}, "neighbours": {"Ti": "3 N at 2.10 Å, 6 Ta (3 at 2.95 and 3 at 3.01 Å) and 6 Ti at 3.03 Å", "Ta": "3 N at 2.17 Å, 6 Ti (3 at 2.95 and 3 at 3.01 Å) and 6 Ta at 3.03 Å", "N": "3 Ti at 2.10 Å and 3 Ta at 2.17 Å [NTi₃Ta₃ octahedron]"}, "lowest_mixture_of_other_formulas": [{"formula": "Ti6N5", "space_group": "C2/m", "share_of_atoms": 0.611, "formation_energy_eV_per_atom": -1.854, "structure_is_from": "Alexandria"}, {"formula": "Ta8N", "space_group": "I4/mmm", "share_of_atoms": 0.333, "formation_energy_eV_per_atom": -0.352, "structure_is_from": "our own calculations"}, {"formula": "Ta2N", "space_group": "P-31m", "share_of_atoms": 0.056, "formation_energy_eV_per_atom": -1.035, "structure_is_from": "the Materials Project"}], "energy_above_that_mixture_meV_per_atom": 42}, "notes_on_the_results": {"notes": ["Through its 3 N, Ti shares edges with 3 Ta, and corners with 6 Ti (Ti–N–Ti 92°) and 3 Ta. Through its 3 N, Ta shares edges with 3 Ti, and corners with 3 Ti and 6 Ta (Ta–N–Ta 88°).", "No lower state came from starting with parallel spins.", "Its electrons could fill whole bands, but these overlap the next by at least 0.77 eV."]}, "run_times": {"relaxation_and_ground_state": ["The learned potential PET-MAD, first guess at the structure, which DFT may not use (3 atoms): 13 s on 4 vCPUs (Intel Xeon).", "r²SCAN single point, 4 runs (3 atoms): from 4 s (972 k-points, light settings) to 6 s (972 k-points, spin-polarised, light settings) on 4 vCPUs, summing to 20 s.", "r²SCAN relaxation, 2 runs (3 atoms, 5 steps): 6 s (1,176 k-points) and 35 s (6,776 k-points) on 4 vCPUs (Intel Xeon 6975P-C).", "r²SCAN single point with band energies (3 atoms, 1,352 k-points, bands at 639 k-points): 9 s on 4 vCPUs (Intel Xeon).", "r²SCAN single point with density of states (3 atoms, 4,332 k-points): 16 s on 4 vCPUs (Intel Xeon 6975P-C).", "r²SCAN+SOC single point with density of states (3 atoms, 4,332 k-points): 18 s on 16 vCPUs (Intel Xeon).", "Together these used 11 vCPU-minutes."]}}